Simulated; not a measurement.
{"material": "amorphous Ge₁₃Se₅₆S₃₁", "nominal_atomic_percent": {"Ge": 13.0, "S": 31.0, "Se": 56.0}, "how_its_cells_were_made": "A learned potential (a NEP) cooled 6 melts of about 100 atoms (starting temperature 1200 K) at 0.7 K/ps, under 0.3 GPa, and another, PET-MAD, annealed them. VASP, in r²SCAN+rVV10 without spin, then relaxed each glass's atoms and volume at 0 K. The melts were cooled under a load, which was chosen to bring six trial glasses near their measured densities. So fast a quench leaves more disorder than a real glass has, and the composition may really crystallise or unmix.", "cell": "Number 6 of 6. One cell's values scatter about the glass's.", "atoms_in_the_cell": {"Ge": 13, "S": 31, "Se": 56}, "structure": {"method": "A learned potential's quench, last relaxed in r²SCAN+rVV10 by our DFT code.", "cubic_cell_side_angstrom": 14.277, "positions_angstrom": {"Ge": [[8.18, 6.94, 8.78], [0.03, 2.98, 1.26], [11.17, 12.89, 2.7], [5.84, 4.5, 9.07], [9.73, 13.95, 0.31], [14.12, 12.53, 12.04], [2.95, 0.43, 4.66], [7.28, 1.69, 11.07], [4.91, 0.97, 1.61], [10.61, 12.24, 5.9], [3.91, 12.14, 2.85], [0.22, 1.82, 12.65], [2.15, 11.54, 10.45]], "S": [[8.65, 12.02, 8.51], [4.55, 3.11, 7.87], [2.03, 12.73, 12.36], [1.75, 1.51, 9.55], [6.59, 7.51, 10.28], [9.98, 13.19, 12.46], [3.56, 0.42, 9.78], [10.56, 3.0, 8.27], [10.91, 10.43, 4.6], [4.3, 13.21, 0.92], [3.4, 1.86, 3.01], [9.76, 4.08, 11.59], [12.28, 7.32, 12.71], [10.62, 5.42, 2.44], [13.94, 8.21, 12.0], [1.47, 1.44, 6.01], [8.45, 11.96, 6.46], [0.93, 9.6, 1.43], [10.87, 14.03, 4.6], [9.49, 2.03, 11.58], [7.44, 8.85, 3.09], [5.59, 12.69, 11.64], [1.69, 2.73, 11.16], [11.93, 12.5, 7.68], [9.93, 7.24, 10.15], [4.24, 4.03, 6.08], [12.37, 11.06, 3.23], [11.82, 0.07, 1.16], [13.13, 11.41, 13.74], [9.85, 4.64, 13.55], [7.72, 4.91, 7.96]], "Se": [[13.4, 6.34, 9.48], [3.5, 9.6, 10.76], [14.09, 11.17, 10.1], [3.15, 12.85, 8.69], [8.99, 8.45, 1.54], [1.16, 1.05, 0.43], [4.75, 2.3, 13.91], [11.19, 5.51, 5.93], [4.07, 9.91, 2.03], [7.8, 5.21, 14.24], [4.41, 6.38, 3.0], [12.82, 2.58, 3.08], [6.55, 0.11, 12.76], [5.99, 3.65, 11.27], [6.39, 10.49, 2.05], [11.66, 7.8, 8.86], [4.84, 14.03, 5.9], [13.86, 0.45, 5.39], [9.09, 12.23, 1.79], [13.78, 7.95, 4.7], [8.35, 8.45, 6.95], [12.69, 2.68, 8.88], [3.29, 4.12, 0.14], [9.77, 6.35, 4.27], [10.11, 11.0, 12.69], [1.52, 7.09, 12.68], [7.9, 7.53, 13.95], [0.23, 11.79, 1.14], [6.45, 5.71, 3.97], [3.08, 10.13, 6.65], [4.55, 6.03, 0.69], [13.37, 3.74, 13.48], [13.01, 0.32, 11.61], [1.87, 12.73, 3.86], [1.31, 9.03, 3.48], [1.38, 4.51, 2.47], [6.39, 11.01, 12.79], [9.21, 14.12, 8.87], [7.12, 0.94, 8.85], [7.15, 1.08, 2.52], [13.79, 4.55, 4.02], [8.21, 10.26, 11.52], [13.68, 4.57, 7.93], [2.85, 8.98, 12.94], [12.48, 6.47, 1.95], [5.96, 3.55, 4.73], [1.62, 8.5, 7.81], [13.8, 12.58, 6.47], [6.12, 8.35, 6.32], [14.0, 9.21, 6.69], [5.78, 12.5, 4.27], [5.13, 10.12, 7.68], [11.85, 8.22, 0.42], [4.74, 6.56, 9.49], [10.63, 3.18, 6.1], [8.46, 1.73, 0.69]]}}, "density": {"method": "The volume that VASP's r²SCAN+rVV10 gave after the learned potential's quench.", "known_error": "It was about 4% under the measured density in 32 chalcogenide glasses and films.", "g_per_cm3": 3.63}, "thermal_conductivity": {"method": "Calculated by the harmonic theory of Allen and Feldman, in r²SCAN+rVV10 without spin, by our plane-wave PAW DFT code. That relaxed the cell's atoms again at its volume, to 0.003 eV/Å, and found its force constants by perturbation theory, at 300 eV and Γ. They were interpolated to 4×4×4 wavevectors, with the long-ranged forces of the Born charges. A mode's diffusivity sums its couplings to the others by the heat flux, and we gave that sum's delta function a Gaussian's standard deviation of 0.45 meV, which is four spacings of the lower half of the modes. The modes have Bose–Einstein statistics, and the structure is frozen at every temperature. Anharmonicity, the long free paths of sound waves, any electrons' heat and a film's interfaces are left out.", "known_error": "It usually reads low, and it failed its check on changes. For about 35 chalcogenide glasses and films at room temperature, it gave a median of about 0.75 of the measured value, and 0.6 to 1.15 for eight in ten. Most bulk selenides read about 0.7, as did Ge₂Sb₂Te₅, the best-measured film, while one laboratory's films and two Te-rich glasses mostly read high. It followed the changes among bulk Ge–Ga–Se glasses, but among like tellurides it did worse than assuming none. Other temperatures are unchecked, and many such glasses soften or crystallise below 600 K.", "at_300_k_w_per_m_k": 0.125, "along_x_y_and_z_at_300_k_w_per_m_k": [0.131, 0.114, 0.131], "by_temperature_w_per_m_k": {"100 K": 0.115, "150 K": 0.121, "200 K": 0.123, "250 K": 0.125, "300 K": 0.125, "400 K": 0.126, "500 K": 0.127, "600 K": 0.127}}, "dielectric_response": {"method": "Perturbation theory in r²SCAN+rVV10 by our DFT code, on one shifted k-point, with the ions' part from the harmonic modes at Γ. One soft mode can dominate that part in a cell.", "known_error": "These weren't checked against measurements, and defect levels in a quenched cell's gap can inflate them. In 99 chalcogenide cells the electronic constant was a median 6% above that of a method in VASP, and the static one 9%.", "electronic_dielectric_constant": 6.16, "static_dielectric_constant": 7.62, "mean_born_charges_e": {"Ge": 2.33, "S": -0.66, "Se": -0.17}}, "run_times": ["r²SCAN+rVV10 relaxation, perturbation theory with a field and Allen–Feldman sums in our DFT code (100 atoms): 1,006 s on 16 vCPUs (AMD EPYC)."]}